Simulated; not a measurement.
{"formula": "LiMoO2(PO4)", "space_group": "Pbcn", "property": "effective masses", "method": {"name": "r²SCAN without spin–orbit coupling or phonons, as the bare bands' conductivity masses, averaged over each edge's carriers at 300 K", "program": "The DFT code and BoltzTraP2 26.3.1"}, "notes": ["A carrier's mass is the harmonic mean over directions.", "The distance to the next band is the least at one k-point, among the states within 0.1 eV of the edge.", "The remaining notes are on the crystal's structure and ground state.", "The gap in r²SCAN is typically 20 to 30% too narrow, by our tests."], "caution": "Some of these results are doubtful; see the notes after them.", "values": {"electron_mass_mₑ": 4.2, "electron_masses_by_direction_mₑ": {"along a": 2.4, "along c": 4.6, "along b": 13}, "electron_density_of_states_mass_mₑ": 4.6, "effective_density_of_conduction_states_at_300_K_per_cm3": 2.4e+20, "conduction_bottom_at": "Γ", "distance_to_the_next_conduction_band_eV": 0.0, "hole_mass_mₑ": 3.8, "hole_masses_by_direction_mₑ": {"along c": 1.9, "along b": 4.5, "along a": 31}, "hole_density_of_states_mass_mₑ": 4.5, "effective_density_of_valence_states_at_300_K_per_cm3": 2.4e+20, "valence_top_at": "Γ", "distance_to_the_next_valence_band_eV": 0.0}, "structure": {"cell": {"a": 12.244, "b": 8.873, "c": 8.836}, "sites": [["Li", "8d", 0.1697, 0.1182, 0.1682], ["Mo", "8d", 0.1215, 0.2489, 0.5302], ["P", "8d", 0.1429, 0.3679, 0.9046], ["O", "8d", 0.0238, 0.3103, 0.9166], ["O", "8d", 0.1007, 0.1956, 0.3475], ["O", "8d", 0.1201, 0.0795, 0.622], ["O", "8d", 0.1507, 0.4737, 0.4645], ["O", "8d", 0.18, 0.357, 0.7405], ["O", "8d", 0.2111, 0.2587, 0.0052]], "relaxed_in": "r²SCAN", "starting_structure": "a measured one from the Crystallography Open Database"}, "ground_state": {"method": "r²SCAN", "program": "dft", "energy_above_hull_meV_per_atom": 0, "magnetic_order": "none"}, "notes_on_the_results": {"on_the_method": {"known_error": "We have no test on bands as narrow as its electrons' and holes', whose masses depend strongly on the functional, and whose real carriers often hop as small polarons."}}, "run_times": {"this_property": ["r²SCAN single point with band energies, 7 runs (72 atoms, 18 k-points): from 22 s (bands at 1 k-point) to 4.4 min (bands at 320 k-points) on 16 vCPUs, summing to 13 min.", "BoltzTraP2, band interpolation and Boltzmann transport (72 atoms, 20 bands, 424 irreducible k-points): 9 s on 4 vCPUs (Intel Xeon).", "Together these used 3.4 vCPU-hours."]}}